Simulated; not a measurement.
{"formula": "SnS2", "space_group": "P-3m1", "property": "point defect", "of": {"defect": "Fe on Sn's site"}, "method": {"name": "r²SCAN+rVV10 supercell at one k-point, searched from several starting structures in PBEsol, corrected for its size, and set against HSE06's band edges", "program": "VASP 6.6.1, with our DFT code for the band edges and the permittivity, and pydefect 0.10.1 for the correction", "known_error": "Twenty-nine levels of Ti to Cu, nearly all in tetrahedral semiconductors, were 0.2 eV from measured ones on average, but both in gaps of over 3.5 eV were 0.8 too high; formation energies were 0.5 eV off for Schottky and Frenkel pairs, nearly all in halides, and a like calculation of neutral oxygen vacancies was 0.8 eV off."}, "notes": ["Charges from +4 to −4 were calculated, in a supercell of 54 atoms whose images lie 11.0 Å apart. There, at one mean-value k-point, away from Γ, VASP relaxed 41 defect structures with PBEsol, and then, with r²SCAN+rVV10, the best at each charge that the defect held. A relaxation stops, often at its first step in the second functional, once it is predicted to gain under 4 meV more in the first or 8 meV in the second, and that gain is counted. One that runs out of steps may have up to 50 meV left. The size correction (after Kumagai and Oba) uses a static permittivity of 5.6 to 17.0 by axis.", "Where Fe has a partly filled d or f shell, its levels are less sure, since r²SCAN misplaces such a shell.", "The remaining notes are on the crystal's structure and ground state.", "The gap in r²SCAN+rVV10 is typically 20 to 30% too narrow, by our tests."], "caution": "Some of these results are doubtful; see the notes after them.", "values": {"host_band_gap_eV": 2.32, "stable_charges": [4, 0, -1], "further_charges_may_be_stable": true, "transition_levels": [{"charges": "+4/0", "above_valence_band_eV": 0.67, "below_conduction_band_eV": 1.65}, {"charges": "0/-1", "above_valence_band_eV": 1.43, "below_conduction_band_eV": 0.89}], "formation_energy_with_fermi_level_at_valence_band_top_eV": {"+4": -1.52, "+3": -0.69, "+2": 0.11, "+1": 0.67, "0": 1.17, "-1": 2.59, "-2": 5.0}, "formation_energy_with_fermi_level_in_mid_gap_eV": 1.17, "growth_for_these_energies": {"favours_the_defect": "most", "chemical_potentials_from_elements_at_0_K_eV": {"Fe": -0.68, "Sn": -0.53}, "in_equilibrium_with": ["solid FeS₂ from the Materials Project"]}, "unpaired_electrons": {"+4": 2, "0": 2, "-1": 1}, "capture_of_a_carrier": {"charge_before": -1, "captures": "hole", "zero_phonon_line_eV": 1.43, "relaxation_energy_eV": 0.25, "mean_phonon_energy_meV": 28, "huang_rhys_factor": 9.1, "classical_barrier_to_nonradiative_capture_eV": 1.35, "emission_peak_if_radiative_eV": 1.17, "emission_width_at_300_K_eV": 0.28}}, "structure": {"cell": {"a": 3.661, "c": 5.965}, "sites": [["Sn", "1a", 0, 0, 0], ["S", "2d", "1/3", "2/3", 0.2455]], "relaxed_in": "r²SCAN+rVV10", "starting_structure": "a measured one from the Crystallography Open Database"}, "ground_state": {"method": "r²SCAN+rVV10", "program": "our DFT code", "energy_above_hull_meV_per_atom": 0, "magnetic_order": "none"}, "notes_on_the_results": {"notes": ["Aligned by the mean electrostatic potential, HSE06's valence-band top lies 0.39 eV below r²SCAN+rVV10's, and its conduction-band bottom 0.19 eV above r²SCAN+rVV10's, whose gap is 1.74 eV with the supercell's settings. These values leave out spin–orbit coupling, which hardly changes the ground state's gap. Unless it is said below, a deep level stays put while those edges move, so its depth changes by that edge's shift.", "The level (+4/0) takes more than one electron at once (negative U), and there the charge +3 lies 0.15 eV higher, +2 lies 0.28 eV higher and +1 lies 0.18 eV higher.", "At a charge of −1, with one unpaired electron and 86% of the atoms' spin on one Fe, it has 6 S at 2.35 Å, where Sn had 6 S at 2.57 Å. At a charge of 0, with two unpaired electrons and 84% of the atoms' spin on one Fe, it has 6 S at 2.37 Å, where Sn had 6 S at 2.57 Å. At a charge of +4, with two unpaired electrons and 84% of the atoms' spin on one Fe, it has 6 S at 2.25 to 2.43 Å, where Sn had 6 S at 2.57 Å, and lies 0.7 Å off the site, and 5 S atoms have moved 0.8 to 1.0 Å off their sites.", "At a charge of −1 the defect can capture a hole from the valence-band top, which frees 1.43 eV. The atoms then move, by 1.1 amu^½ Å in mass-weighted distance, and give 0.25 eV to phonons, so the emission peaks at 1.17 eV. Of that relaxation, 0.15 eV is the correction for the cell's size, mostly for the ions' polarisation beyond it. The motion and its forces are only those within the cell. By the forces that set off that motion, the phonons' mean energy is 28 meV, and so the Huang–Rhys factor is 9.1. That makes the band 0.20 eV wide at half its height in the cold, and 0.28 eV at 300 K. The two states' parabolas cross 1.4 eV up, which is the classical barrier to capture without light. Any error in HSE06's gap passes into these energies. Stiff modes rule the phonons' mean energy, so the Huang–Rhys factor is a lower bound. This isn't the light of a transition within Fe's own d or f shells, which wasn't calculated. In our tests in GaN, this method's emission peaks were 0.15 to 0.9 eV too low.", "With the Fermi level less than 0.38 eV above the valence-band top its energy is below zero, so it would form until it had pushed the Fermi level back.", "No charge more positive than +4 was calculated, though it may reach one, so a level may be missing, and the formation energy too high. Only the nearest neighbours are listed, so longer bonds may be left out."]}, "run_times": {"this_property": ["Our DFT code, r²SCAN single point, 2 runs (3 atoms): 3 s (196 k-points) and 4 s (700 k-points) on 4 vCPUs.", "Our DFT code, r²SCAN single point with band energies, 4 runs (3 atoms): from 3 s (196 k-points, bands at 32 k-points) to 7 s (288 k-points, bands at 4 k-points) on 4 vCPUs, summing to 18 s.", "Our DFT code, HSE06 single point with band energies (3 atoms, 196 k-points, bands at 3 k-points): 13 s on 16 vCPUs (AMD EPYC).", "Our DFT code, r²SCAN DFPT Γ-point phonons, permittivity and Born charges with their ground state (3 atoms, 243 k-points, further k-points of its own for the field's response): 20 s on 4 vCPUs (AMD EPYC).", "pydefect, finite-size charge corrections, 54 runs: 2 to 6 s each on 4 vCPUs, summing to 2.4 min.", "Its runs, timed or not, include those on the perfect crystal, and any on an element, but not those behind its hull of competing phases."]}}